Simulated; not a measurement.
{"formula": "TaRuRhIr", "space_group": "Pmmm", "property": "optical response and colour of a metal", "method": {"name": "r²SCAN", "program": "dft", "known_error": "In our tests on 21 metals, its reflectance near 633 nm missed the measured one by 4 percentage points in the median, but by 19 to 28 in copper, TiN and AuAl₂, and in an earlier test by 38 in VN."}, "notes": ["The spectrum is that of independent particles, without local fields or spin–orbit coupling. The free electrons' damping isn't calculated, but taken as 0.1 eV. The transitions between bands are smeared by 0.1 eV, and their lifetimes, which would smooth peaks and dips, are left out.", "A reflectance is a flat surface's at normal incidence, and the colour is that of its mirror reflection in daylight. They and ε are means over polarisations. The film is free-standing and has that mean ε, and the sunlight is AM1.5G. The sphere is far smaller than the wavelength, and a value for a range is a mean over photon energy. The dip is the lowest clear local minimum from 390 to 750 nm, and its place is only rough.", "The lowest plasmon is taken as the first energy at which ε₁ rises through zero with an ε₂ under 2, or under 5 if that zero is sharp. The strongest peak of energy loss can lie far higher. Over 8 eV ε₁ often grazes zero, so the plasmon can be many eV wide, and another zero could have counted. Its energy hasn't been tested against measurement."], "values": {"unscreened_plasma_energy_of_free_electrons_eV": 6.09, "least_unscreened_plasma_energy_over_polarisations_eV": 5.56, "polarisation_of_plasmon_and_onset": "along c", "lowest_plasmon_eV": 13.77, "interband_onset_eV": null, "reflectance_percent": {"450 nm": 62, "550 nm": 58, "633 nm": 54, "650 nm": 53}, "permittivity_at_633_nm": {"ε1": 15, "ε2": 27}, "dip_in_reflectance": {"wavelength_nm": 720, "reflectance_percent": 53}, "interband_ε2": {"0.5 eV": 48, "0.75 eV": 34, "1 eV": 29, "1.25 eV": 34, "1.5 eV": 28, "2 eV": 28, "3 eV": 34, "5 eV": 13}, "colour_CIELAB": {"L*": 81, "a*": -1, "b*": -4, "C*": 4}, "sunlight_absorbed_by_an_opaque_piece_percent": 38, "daylight_through_a_10_nm_film_percent": 12, "width_of_hyperbolic_range_eV": 0.0, "absorption_of_a_small_sphere_in_water_um2_per_um3": {"400 to 700 nm": 6.7, "700 to 1350 nm": 4.5}, "mean_interband_ε2_from_800_to_2500_nm": 33}, "structure": {"cell": {"a": 3.872, "b": 3.865, "c": 3.892}, "sites": [["Ta", "1a", 0, 0, 0], ["Ru", "1f", 0.5, 0.5, 0], ["Rh", "1g", 0, 0.5, 0.5], ["Ir", "1d", 0.5, 0, 0.5]], "relaxed_in": "r²SCAN", "starting_structure": "a calculated one from the Alexandria database"}, "ground_state": {"method": "r²SCAN", "program": "dft", "energy_above_hull_meV_per_atom": 5, "magnetic_order": "none"}, "notes_on_the_results": {"notes": ["The free electrons' plasma energy is 6.09 eV (5.6 along a, 6.1 along b and 6.6 along c). The plasmon is given for light polarised along c, where the crystal conducts best. That polarisation's ε₁ first rises through zero at 1.54 eV, but with an ε₂ of 17 that is too damped to count as a plasmon. The lowest zero that is sharp, or has little loss, is the plasmon at 13.77 eV.", "Up to 8 eV, the mean ε₂ of the transitions between bands has a local peak of 38 at 2.7 eV. For light polarised along c, the ε₂ of the transitions between bands is already over 1 at 0.3 eV, the lowest energy that is looked at, so no onset is given. A clear window, in which it stays under 1 just above the plasmon, is looked for only where the plasmon lies under 5 eV.", "At 633 nm, depending on the polarisation, it reflects 58% along a, 50% along b and 53% along c, a contrast of 8 points.", "Between 0.5 and 5 eV, a small sphere of it in water absorbs with its most prominent peak at 1.60 eV, where its cross-section for each volume is 6.4 μm² per μm³ and ε is 3.3 + 17i for the polarisation that absorbs most. By 5 eV that cross-section has risen further, to 36. The sphere's plasmon needs ε₁ near −3.5 and a small ε₂.", "From 0.98 eV to 1.54 eV, ε₁ is negative for one polarisation and positive for another, and that is the widest of several such stretches. But to count as hyperbolic it has to be larger in size than ε₂ in both, and no such range is 0.05 eV wide. Within that stretch it comes nearest at 1.16 eV, where ε is 20 + 31i along a, 0.17 + 45i along b and −21 + 33i along c."]}, "run_times": {"this_property": ["r²SCAN single point with independent-particle optics (4 atoms, 1,024 k-points, 72 bands, k·p interpolation between the k-points): 73 s on 4 vCPUs (AMD EPYC)."]}}